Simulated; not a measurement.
{"series": "Core levels of the products of the adsorption of the carboxylic acids, RCOOH, on amorphous HfO₂ with 6.7 OH per nm²", "what_changes": "the group R", "about": "These values are gathered from the members' own records, and the series may have further members that aren't given here. A pair of members is compared in the methods that have both. The methods disagree on it if two put it in opposite orders, each by more than any stated margin, and it's otherwise too close to tell if one is within that margin. Signs are counted likewise. A percentage is null where the mean size is within the margin. Agreement between methods doesn't show that they're right.", "quantities": [{"quantity": "O 1s binding energy from the clean face's vacuum level, in eV", "methods_and_checks": ["Plane-wave PAW DFT in VASP 6.6.1, as the difference of total energies with and without a core hole, corrected on a surface for the hole's periodic images. Each functional takes the same structure, which r²SCAN+rVV10 in our DFT code relaxed, mostly from a learned potential's proposal. Each element's binding energies are tied to one measured line, so the functionals' agreement on their size shows little, and it's their changes between members that test them. The runs have a frozen core, and on our test molecules r²SCAN's 2p shifts of Al, Si, P and S were on average 6 to 7% larger than all-electron PySCF's, by up to 0.6 eV, and some metals' were off by as large a share or more. A small shift whose initial- and final-state parts nearly cancel can be off by a larger one. A member with unlike atoms of an element gives the sort that its note names. Unless the quantity names an element, that atom can be of another element from one member to the next, as the one that binds comes first. Outside metals each face has its own zero, its vacuum level, so a change of binding energy between faces includes that of their potentials, and spectra wouldn't show it as it stands. Members can differ in their site and coverage, and their own records have the known errors."], "members": [{"member": "HCOOH", "note": "1s of O in CHO2, bonded to C, and to Hf of the surface; its sort is unchecked against measurements", "r²SCAN": 536.32, "HSE06": 536.28, "PBEsol": 536.38}, {"member": "tBuCOOH", "note": "1s of O in C5H9O2, bonded to C, and to Hf of the surface; its sort is unchecked against measurements", "r²SCAN": 536.22, "HSE06": 536.21, "PBEsol": 536.25}, {"member": "CF3COOH", "note": "1s of O in C2F3O2, bonded to C, and to Hf of the surface; its sort is unchecked against measurements", "r²SCAN": 536.85, "HSE06": 536.85, "PBEsol": 536.83}], "agreement": {"margin": 0.1, "all methods": {"on_each_member's_sign": {"agree": 3, "disagree": 0}, "on_each_pair's_order": {"agree": 2, "disagree": 0, "too_close_to_tell": 1}}, "HSE06 against r²SCAN": {"on_each_member's_sign": {"agree": 3, "disagree": 0}, "on_each_pair's_order": {"agree": 2, "disagree": 0, "too_close_to_tell": 1}, "mean_difference": -0.0167, "mean_absolute_difference_as_percent_of_the_mean_size": 0.0, "mean_absolute_difference_in_changes_between_members_as_percent_of_their_mean_size": 6.3}, "PBEsol against r²SCAN": {"on_each_member's_sign": {"agree": 3, "disagree": 0}, "on_each_pair's_order": {"agree": 2, "disagree": 0, "too_close_to_tell": 1}, "mean_difference": 0.0233, "mean_absolute_difference_as_percent_of_the_mean_size": 0.0, "mean_absolute_difference_in_changes_between_members_as_percent_of_their_mean_size": 12.7}}}, {"quantity": "shift of the named atom's line from the free molecule's, in eV", "methods_and_checks": ["Plane-wave PAW DFT in VASP 6.6.1, as the difference of total energies with and without a core hole, corrected on a surface for the hole's periodic images. Each functional takes the same structure, which r²SCAN+rVV10 in our DFT code relaxed, mostly from a learned potential's proposal. Each element's binding energies are tied to one measured line, so the functionals' agreement on their size shows little, and it's their changes between members that test them. The runs have a frozen core, and on our test molecules r²SCAN's 2p shifts of Al, Si, P and S were on average 6 to 7% larger than all-electron PySCF's, by up to 0.6 eV, and some metals' were off by as large a share or more. A small shift whose initial- and final-state parts nearly cancel can be off by a larger one. A member with unlike atoms of an element gives the sort that its note names. Unless the quantity names an element, that atom can be of another element from one member to the next, as the one that binds comes first. Outside metals each face has its own zero, its vacuum level, so a change of binding energy between faces includes that of their potentials, and spectra wouldn't show it as it stands. Members can differ in their site and coverage, and their own records have the known errors."], "members": [{"member": "HCOOH", "note": "1s of O in CHO2, bonded to C, and to Hf of the surface; counted from free HCOOH's O bonded to C; its sort is unchecked against measurements", "r²SCAN": -2.56, "HSE06": -2.59, "PBEsol": -2.58}, {"member": "tBuCOOH", "note": "1s of O in C5H9O2, bonded to C, and to Hf of the surface; counted from free tBuCOOH's O bonded to C; its sort is unchecked against measurements", "r²SCAN": -1.61, "HSE06": -1.63, "PBEsol": -1.67}, {"member": "CF3COOH", "note": "1s of O in C2F3O2, bonded to C, and to Hf of the surface; counted from free CF3COOH's O bonded to C; its sort is unchecked against measurements", "r²SCAN": -2.61, "HSE06": -2.64, "PBEsol": -2.65}], "agreement": {"margin": 0.1, "all methods": {"on_each_member's_sign": {"agree": 3, "disagree": 0}, "on_each_pair's_order": {"agree": 2, "disagree": 0, "too_close_to_tell": 1}}, "HSE06 against r²SCAN": {"on_each_member's_sign": {"agree": 3, "disagree": 0}, "on_each_pair's_order": {"agree": 2, "disagree": 0, "too_close_to_tell": 1}, "mean_difference": -0.0267, "mean_absolute_difference_as_percent_of_the_mean_size": 1.2, "mean_absolute_difference_in_changes_between_members_as_percent_of_their_mean_size": 1.0}, "PBEsol against r²SCAN": {"on_each_member's_sign": {"agree": 3, "disagree": 0}, "on_each_pair's_order": {"agree": 2, "disagree": 0, "too_close_to_tell": 1}, "mean_difference": -0.04, "mean_absolute_difference_as_percent_of_the_mean_size": 1.8, "mean_absolute_difference_in_changes_between_members_as_percent_of_their_mean_size": 4.0}}}, {"quantity": "C 1s binding energy from the clean face's vacuum level, in eV", "methods_and_checks": ["Plane-wave PAW DFT in VASP 6.6.1, as the difference of total energies with and without a core hole, corrected on a surface for the hole's periodic images. Each functional takes the same structure, which r²SCAN+rVV10 in our DFT code relaxed, mostly from a learned potential's proposal. Each element's binding energies are tied to one measured line, so the functionals' agreement on their size shows little, and it's their changes between members that test them. The runs have a frozen core, and on our test molecules r²SCAN's 2p shifts of Al, Si, P and S were on average 6 to 7% larger than all-electron PySCF's, by up to 0.6 eV, and some metals' were off by as large a share or more. A small shift whose initial- and final-state parts nearly cancel can be off by a larger one. A member with unlike atoms of an element gives the sort that its note names. Unless the quantity names an element, that atom can be of another element from one member to the next, as the one that binds comes first. Outside metals each face has its own zero, its vacuum level, so a change of binding energy between faces includes that of their potentials, and spectra wouldn't show it as it stands. Members can differ in their site and coverage, and their own records have the known errors."], "members": [{"member": "HCOOH", "note": "1s of C in CHO2, bonded to H and 2 O; its own record has a doubt; its sort is unchecked against measurements. Its energy was slow to settle, probably as electrons drifted into a level that the hole pulls down, so every functional's value may include some or all of that transfer.", "r²SCAN": 292.93, "HSE06": 293.23, "PBEsol": 292.74}, {"member": "tBuCOOH", "note": "1s of C in C5H9O2, bonded to 2 O and C; its own record has a doubt; its sort is unchecked against measurements. Its energy was slow to settle, probably as electrons drifted into a level that the hole pulls down, so every functional's value may include some or all of that transfer.", "r²SCAN": 292.79, "HSE06": 293.09, "PBEsol": 292.65}, {"member": "CF3COOH", "note": "1s of C in C2F3O2, bonded to 2 O and C; its own record has a doubt; its sort is unchecked against measurements. Its energy was slow to settle, probably as electrons drifted into a level that the hole pulls down, so every functional's value may include some or all of that transfer. Its values, but for PBEsol's, are from a second start, which stops sooner, with less transfer of electrons, and where a transfer is real the first may be the better.", "r²SCAN": 293.59, "HSE06": 293.92, "PBEsol": 293.34}], "agreement": {"margin": 0.1, "all methods": {"on_each_member's_sign": {"agree": 3, "disagree": 0}, "on_each_pair's_order": {"agree": 2, "disagree": 0, "too_close_to_tell": 1}}, "HSE06 against r²SCAN": {"on_each_member's_sign": {"agree": 3, "disagree": 0}, "on_each_pair's_order": {"agree": 3, "disagree": 0}, "mean_difference": 0.31, "mean_absolute_difference_as_percent_of_the_mean_size": 0.1, "mean_absolute_difference_in_changes_between_members_as_percent_of_their_mean_size": 3.8}, "PBEsol against r²SCAN": {"on_each_member's_sign": {"agree": 3, "disagree": 0}, "on_each_pair's_order": {"agree": 2, "disagree": 0, "too_close_to_tell": 1}, "mean_difference": -0.193, "mean_absolute_difference_as_percent_of_the_mean_size": 0.1, "mean_absolute_difference_in_changes_between_members_as_percent_of_their_mean_size": 13.7}}}, {"quantity": "shift from the substrate's own line, of a surface atom that the species has changed, in eV", "methods_and_checks": ["Plane-wave PAW DFT in VASP 6.6.1, as the difference of total energies with and without a core hole, corrected on a surface for the hole's periodic images. Each functional takes the same structure, which r²SCAN+rVV10 in our DFT code relaxed, mostly from a learned potential's proposal. Each element's binding energies are tied to one measured line, so the functionals' agreement on their size shows little, and it's their changes between members that test them. The runs have a frozen core, and on our test molecules r²SCAN's 2p shifts of Al, Si, P and S were on average 6 to 7% larger than all-electron PySCF's, by up to 0.6 eV, and some metals' were off by as large a share or more. A small shift whose initial- and final-state parts nearly cancel can be off by a larger one. A member with unlike atoms of an element gives the sort that its note names. Unless the quantity names an element, that atom can be of another element from one member to the next, as the one that binds comes first. Outside metals each face has its own zero, its vacuum level, so a change of binding energy between faces includes that of their potentials, and spectra wouldn't show it as it stands. Members can differ in their site and coverage, and their own records have the known errors."], "members": [{"member": "HCOOH", "note": "4f7/2 of surface Hf bonded to 6 O, and to O of the species; its sort is unchecked against measurements", "r²SCAN": 0.2, "HSE06": 0.21, "PBEsol": 0.19}, {"member": "tBuCOOH", "note": "4f7/2 of surface Hf bonded to 6 O, and to 2 O of the species; its sort is unchecked against measurements", "r²SCAN": 0.41, "HSE06": 0.43, "PBEsol": 0.37}, {"member": "CF3COOH", "note": "4f7/2 of surface Hf bonded to 6 O, and to 2 O of the species; its sort is unchecked against measurements", "r²SCAN": 0.49, "HSE06": 0.52, "PBEsol": 0.44}], "agreement": {"margin": 0.1, "all methods": {"on_each_member's_sign": {"agree": 3, "disagree": 0}, "on_each_pair's_order": {"agree": 2, "disagree": 0, "too_close_to_tell": 1}}, "HSE06 against r²SCAN": {"on_each_member's_sign": {"agree": 3, "disagree": 0}, "on_each_pair's_order": {"agree": 2, "disagree": 0, "too_close_to_tell": 1}, "mean_difference": 0.02, "mean_absolute_difference_as_percent_of_the_mean_size": 5.5, "mean_absolute_difference_in_changes_between_members_as_percent_of_their_mean_size": 6.9}, "PBEsol against r²SCAN": {"on_each_member's_sign": {"agree": 3, "disagree": 0}, "on_each_pair's_order": {"agree": 2, "disagree": 0, "too_close_to_tell": 1}, "mean_difference": -0.0333, "mean_absolute_difference_as_percent_of_the_mean_size": 9.1, "mean_absolute_difference_in_changes_between_members_as_percent_of_their_mean_size": 13.8}}}]}